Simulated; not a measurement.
{"formula": "Nb2Fe3Sn", "space_group": "P6_3/mmc", "property": "magnetic ground state among collinear orders", "method": {"name": "r²SCAN", "program": "dft", "known_error": "On metals of V to Ni other than oxides and halides in our tests, it told rightly whether a magnet has a net moment or is an antiferromagnet in 82 of 96, made strong magnets' net moments 14% too large on average, and gave moments to 13 of 22 that have no magnetic order. Its competing phases and elements may have used any of our builds. Put on one zero, their energies agreed within 0.13 meV per atom in nine of ten, but about one magnetic run in fifty ended in another state."}, "notes": ["The moments are spins alone, and a site's is that within a sphere whose radius is about 0.4 of its atom's shortest bond.", "The values with spin–orbit coupling rest on a further run, with no atom moved and the spins started along c. All the others leave it out.", "r²SCAN puts the magnetic metals Cr, Fe and Co too low in energy beside many of their compounds, so one that has been made can seem unstable, most of all where that element is among its competing phases.", "Plain r²SCAN's moments in the antiferromagnetic metals that we tested were about right where the measured ones are large, but 1 to 2 μB too high where those are about 2 μB or less. Plain r²SCAN also gives moments, small or large, to many metals that have no magnetic order."], "caution": "Some of these results are doubtful; see the notes after them.", "structure": {"cell": {"a": 4.978, "c": 8.506}, "sites": [["Nb", "4f", "1/3", "2/3", 0.0657], ["Fe", "6h", 0.8243, 0.6486, 0.25], ["Sn", "2a", 0, 0, 0]], "relaxed_in": "r²SCAN", "starting_structure": "a calculated one from the Alexandria database"}, "values": {"magnetic_order": "antiferromagnetic", "kind_of_order_is_decided_in_this_method": true, "net_moment_μB_per_formula_unit": 0.0, "site_moments_μB": {"Nb": [0.25, -0.25], "Fe": [2.63, -2.63]}, "with_spin_orbit": {"sizes_of_spin_moments_μB": {"Nb": 0.24, "Fe": 2.62}}, "without_it_on_the_same_k_points": {"sizes_of_spin_moments_μB": {"Nb": 0.25, "Fe": 2.62}}, "list_of_orders": [{"order": "the ground state's order (spins opposed in none of the Fe–Fe pairs at 2.35 Å, none at 2.62 Å and all at 4.50 Å)", "energy_meV_per_magnetic_atom": -29}, {"order": "spins opposed in none of the Fe–Fe pairs at 2.35 Å, none at 2.62 Å and half at 4.50 Å", "energy_meV_per_magnetic_atom": -12.6}, {"order": "parallel spins", "energy_meV_per_magnetic_atom": 0}, {"order": "spins opposed in none of the Fe–Fe pairs at 2.35 Å, 2/3 at 2.62 Å and 2/3 at 4.50 Å", "energy_meV_per_magnetic_atom": 57}]}, "ground_state": {"method": "r²SCAN", "program": "dft", "energy_above_hull_meV_per_atom": 58}, "notes_on_the_results": {"notes": ["By their coarse meshes of k-points, the list's energies can be several meV off.", "Spins are parallel out to 4.31 Å, and opposed in all of the Fe–Fe pairs at 4.51 Å and in none at 4.98 Å. The spins form alternating (001) layers, 4.3 Å apart.", "This is the lowest state found from 14 collinear starts. The list's distances and energies, per Fe, are from rougher runs with fewer k-points, on the structure relaxed from parallel spins. With the two compared states relaxed and with the full k-points, this state lies 33 meV per Fe below parallel spins. The list leaves out further states, from +83 up."]}}